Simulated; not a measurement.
{"formula": "Ag2MoO5", "space_group": "C2/c", "property": "refractive index and optical absorption", "method": {"name": "r²SCAN by independent particles, moved to HSE06's gap, without excitons, local fields, phonons or spin–orbit coupling", "program": "dft", "known_error": "We have no test on magnets, and in our tests on 54 other crystals with direct gaps over 1.2 eV, it missed the refractive index measured below the gap by 3% on average."}, "notes": ["The onsets share the error of HSE06's gap. We have no test on such magnets, and in our tests on 44 magnetic insulators of 3d metals HSE06 missed the measured gap by 0.7 eV on average.", "Coordinates of k are in the reciprocal axes of the conventional cell.", "The remaining notes are on the crystal's structure and ground state.", "Where the moments lie on non-metals, the gap in r²SCAN can be far narrower than a hybrid functional's.", "r²SCAN can choose the wrong magnetic order, or give one to a crystal that really has none."], "caution": "Some of these results are doubtful; see the notes after them.", "structure": {"cell": {"a": 14.33, "b": 7.657, "c": 10.264, "beta": 119.39}, "sites": [["Ag", "8f", 0.0379, 0.2105, 0.4875], ["Ag", "8f", 0.1309, 0.0749, 0.8263], ["Mo", "8f", 0.1708, 0.4498, 0.3023], ["O", "8f", 0.0096, 0.0512, 0.8808], ["O", "8f", 0.0712, 0.5677, 0.1496], ["O", "8f", 0.1141, 0.2723, 0.3498], ["O", "8f", 0.2308, 0.1372, 0.7377], ["O", "8f", 0.236, 0.4135, 0.9595]], "relaxed_in": "r²SCAN", "starting_structure": "a calculated one from the Alexandria database"}, "values": {"refractive_index_at_long_wavelengths": 3.16, "electronic_permittivity": 10.4, "refractive_index_at_589_nm": 2.44, "refractive_index_at_589_nm_by_polarisation": {"at 7° from c": 1.6, "along b": 2.53, "nearly perpendicular to the bc plane": 3.2}, "birefringence_at_long_wavelengths": 1.569, "birefringence_at_589_nm": 1.598, "abbe_number": null, "onset_of_direct_absorption_at_1_per_μm_eV": 1.01, "onset_above_band_gap_eV": 0.04, "onset_of_direct_absorption_at_10_per_μm_eV": 1.03, "direct_absorption_at_589_nm_per_μm": 14, "efficiency_of_an_ideal_solar_cell_0.5_μm_thick_by_direct_absorption_percent": 29.8}, "ground_state": {"method": "r²SCAN", "program": "dft", "energy_above_hull_meV_per_atom": 75, "magnetic_order": "antiferromagnetic"}, "notes_on_the_results": {"notes": ["Every transition is moved up by 0.80 eV, which makes the least direct gap 1.01 eV, as in HSE06. The band gap in HSE06 is 0.97 eV, and without phonons nothing is absorbed between the two.", "The transition across r²SCAN's least direct gap, at the zone-boundary point k = (0.5, 0.5, −0.5), is weak: its Kane energy 2|p|²/m is 0.08 eV, as a mean over polarisations. No transition at that point up to 3.0 eV higher has a mean Kane energy of 1 eV. But absorption is strong just above that gap, so the transition across the least direct gap doesn't describe the edge.", "The polarisations' onsets lie close together: their spread, from where one reaches 1 per μm to where all do, is 0.07 eV.", "Up to 8 eV, the mean ε₂, smoothed by 0.1 eV, has peaks of 16 at 1.2 eV, 5.2 at 2.9 eV, 5.3 at 5.9 eV and 4.7 at 7.8 eV.", "Light of 589 nm lies above the direct gap, so the index there is the real part of a complex one, which we haven't tested and which can change fast with the wavelength. The mean index rises by 0.6773 from 656 to 486 nm, for an Abbe number of 2.1, which doesn't count, since the crystal absorbs at or near those wavelengths.", "The mean indices, the absorption, its onsets and the efficiency are from n and k averaged over the three principal polarisations, whose permittivities are the eigenvalues of the complex tensor. The electronic permittivity is the mean of those eigenvalues in the static limit, and so needn't be the mean index squared. At 589 nm the three polarisations have indices of 1.60, 2.53 and 3.20, and coefficients 4πk/λ of 4.5, 12 and 26 per μm. Where the polarisations differ much, a real film or powder can be far from their mean, depending on its grains' size and orientation.", "Sunlight (AM1.5G) offers 50.0 mA/cm² above the band gap of 0.97 eV, of which a film 500 nm thick on a mirror, with no reflection at its front, absorbs 47.7. With only the radiative loss of a perfect absorber with that gap, a film's efficiency would be 29.8%. That is as uncertain as the absorption near the edge.", "The shift exceeds the gap that it corrects, so the strength of the absorption near the edge is uncertain. Where that absorption is strong, the index is uncertain too, even at long wavelengths. In a magnet one shift for all transitions is crude, and those within an ion's own shell, which colour many such crystals, are missing.", "The remaining notes are on the crystal's structure and ground state.", "The crystal's relaxation moved far from the starting structure."]}, "run_times": {"this_property": ["HSE06 single point with band energies, 2 runs (32 atoms, 16 k-points, spin-polarised): 57 s (bands at 8 k-points) and 1.7 min (bands at 6 k-points) on 32 vCPUs.", "PBEsol+U single point, 2 runs (32 atoms, 9 k-points, spin-polarised): 19 to 27 s each on 4 vCPUs (Intel Xeon).", "PBEsol+U search for the lowest filling of the orbitals (32 atoms, 9 k-points, spin-polarised, light settings): 4.5 min on 4 vCPUs (Intel Xeon).", "r²SCAN single point with independent-particle optics (32 atoms, 100 k-points, 286 bands, k·p interpolation between the k-points, spin-polarised): 4.4 min on 16 vCPUs (Intel Xeon).", "r²SCAN single point with independent-particle optics (32 atoms, 100 k-points, 1 k-point for the optics, 58 empty bands, spin-polarised): 2.7 min on 16 vCPUs (Intel Xeon).", "Together these used 3.6 vCPU-hours."]}}